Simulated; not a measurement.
{"formula": "TiV3O8", "space_group": "Cc", "property": "infrared spectrum", "method": {"name": "r²SCAN+U (U = 1.4 eV on Ti and 1 eV on V), from the harmonic vibrations at Γ and the Born charges, with those charges from Berry phases, and with the electronic permittivity in HSE06", "program": "dft", "known_error": "In our tests of r²SCAN on 200 measured infrared and Raman lines of 41 crystals, half of the frequencies were within 1.6% and nine in ten within 7%, soft ones worst, but no intensity was compared with a measurement; none of those tests was on a magnet."}, "notes": ["In our tests HSE06's electronic permittivity was 5% below the measured one in MnO, and 7 to 25% below PBEsol+U's in four oxides.", "By symmetry, the optical modes are 34A′ + 35A″, seen in both Raman and infrared spectra.", "Only a few kinds of bond are examined in naming a mode's motion, so it may also stretch others.", "The lines are at their harmonic, transverse frequencies. Stability away from Γ wasn't calculated. Intensities are areas, averaged over directions and for a mole of the formula as it's written. A relative one has the largest as 100. Brackets give the direction of the field that is absorbed. Only the main shares of the kinetic energy are given.", "The remaining notes are on the crystal's structure and ground state.", "r²SCAN+U can choose the wrong magnetic order, or give one to a crystal that really has none.", "A U can give moments to a compound with one d electron that really has none, as it does the metal SrVO₃, and VO₂, whose ions really pair."], "structure": {"cell": {"a": 12.207, "b": 3.712, "c": 12.876, "beta": 107.42}, "sites": [["Ti", "4a", 0, 0.005, 0], ["V", "4a", 0.0869, 0.0465, 0.2916], ["V", "4a", 0.2915, 0.0505, 0.9815], ["V", "4a", 0.3818, 0.0007, 0.2733], ["O", "4a", 0.0519, 0.4941, 0.7898], ["O", "4a", 0.0569, 0.0002, 0.14], ["O", "4a", 0.1335, 0.0014, 0.4539], ["O", "4a", 0.2467, -0.0047, 0.8243], ["O", "4a", 0.3221, 0.497, 0.4901], ["O", "4a", 0.3248, -0.0005, 0.1399], ["O", "4a", 0.4246, 0.4984, 0.8105], ["O", "4a", 0.4531, 0.0036, 0.9672]], "relaxed_in": "r²SCAN+U (U = 1.4 eV on Ti and 1 eV on V)", "starting_structure": "a calculated one from the Alexandria database"}, "values": {"infrared_active_lines": 69, "strongest_line_cm-1": 520, "its_intensity_km_per_mol": 3504, "total_intensity_km_per_mol": 19227, "highest_polar_longitudinal_frequency_cm-1": 981, "lines": [{"frequency_cm-1": 71, "symmetry": "A″ (∥ b)", "relative_intensity": 0, "raman_active": true, "kinetic_energy": "V 49%, O 35%, Ti 16%"}, {"frequency_cm-1": 81, "symmetry": "A′ (⊥ b)", "relative_intensity": 0, "raman_active": true, "kinetic_energy": "V 54%, O 33%"}, {"frequency_cm-1": 127, "symmetry": "A′ (⊥ b)", "relative_intensity": 0, "raman_active": true, "kinetic_energy": "V 57%, O 28%"}, {"frequency_cm-1": 148, "symmetry": "A″ (∥ b)", "relative_intensity": 0, "raman_active": true, "kinetic_energy": "V 62%, O 23%"}, {"frequency_cm-1": 153, "symmetry": "A″ (∥ b)", "relative_intensity": 0, "raman_active": true, "kinetic_energy": "V 47%, O 35%, Ti 18%"}, {"frequency_cm-1": 161, "symmetry": "A′ (⊥ b)", "relative_intensity": 0, "raman_active": true, "kinetic_energy": "V 59%, O 28%"}, {"frequency_cm-1": 171, "symmetry": "A′ (⊥ b)", "relative_intensity": 0, "raman_active": true, "kinetic_energy": "O 67%, V 20%"}, {"frequency_cm-1": 173, "symmetry": "A″ (∥ b)", "relative_intensity": 0, "raman_active": true, "kinetic_energy": "V 70%, O 23%"}, {"frequency_cm-1": 182, "symmetry": "A′ (⊥ b)", "relative_intensity": 2, "raman_active": true, "kinetic_energy": "V 56%, O 34%"}, {"frequency_cm-1": 183, "symmetry": "A″ (∥ b)", "relative_intensity": 1, "raman_active": true, "kinetic_energy": "O 67%, V 20%"}, {"frequency_cm-1": 190, "symmetry": "A″ (∥ b)", "relative_intensity": 0, "raman_active": true, "kinetic_energy": "V 52%, O 42%"}, {"frequency_cm-1": 199, "symmetry": "A″ (∥ b)", "relative_intensity": 0, "raman_active": true, "kinetic_energy": "V 43%, O 36%, Ti 21%"}, {"frequency_cm-1": 207, "symmetry": "A′ (⊥ b)", "relative_intensity": 2, "raman_active": true, "kinetic_energy": "V 40%, O 33%, Ti 27%"}, {"frequency_cm-1": 208, "symmetry": "A″ (∥ b)", "relative_intensity": 2, "raman_active": true, "kinetic_energy": "V 47%, O 29%, Ti 25%"}, {"frequency_cm-1": 212, "symmetry": "A′ (⊥ b)", "relative_intensity": 0, "raman_active": true, "kinetic_energy": "V 39%, Ti 34%, O 28%"}, {"frequency_cm-1": 242, "symmetry": "A′ (⊥ b)", "relative_intensity": 10, "raman_active": true, "kinetic_energy": "O 82%, V 15%"}, {"frequency_cm-1": 248, "symmetry": "A′ (⊥ b)", "relative_intensity": 3, "raman_active": true, "kinetic_energy": "O 85%"}, {"frequency_cm-1": 249, "symmetry": "A″ (∥ b)", "relative_intensity": 2, "raman_active": true, "kinetic_energy": "O 79%, V 17%"}, {"frequency_cm-1": 256, "symmetry": "A′ (⊥ b)", "relative_intensity": 15, "raman_active": true, "kinetic_energy": "O 73%, V 21%"}, {"frequency_cm-1": 258, "symmetry": "A″ (∥ b)", "relative_intensity": 0, "raman_active": true, "kinetic_energy": "O 86%"}, {"frequency_cm-1": 259, "symmetry": "A″ (∥ b)", "relative_intensity": 2, "raman_active": true, "kinetic_energy": "O 89%"}, {"frequency_cm-1": 266, "symmetry": "A″ (∥ b)", "relative_intensity": 4, "raman_active": true, "kinetic_energy": "O 66%, V 20%"}, {"frequency_cm-1": 279, "symmetry": "A″ (∥ b)", "relative_intensity": 4, "raman_active": true, "kinetic_energy": "O 75%"}, {"frequency_cm-1": 280, "symmetry": "A′ (⊥ b)", "relative_intensity": 1, "raman_active": true, "kinetic_energy": "O 81%"}, {"frequency_cm-1": 287, "symmetry": "A′ (⊥ b)", "relative_intensity": 4, "raman_active": true, "kinetic_energy": "O 83%"}, {"frequency_cm-1": 296, "symmetry": "A″ (∥ b)", "relative_intensity": 1, "raman_active": true, "kinetic_energy": "O 78%"}, {"frequency_cm-1": 297, "symmetry": "A′ (⊥ b)", "relative_intensity": 13, "raman_active": true, "kinetic_energy": "O 69%, V 31%"}, {"frequency_cm-1": 311, "symmetry": "A″ (∥ b)", "relative_intensity": 13, "raman_active": true, "kinetic_energy": "O 73%"}, {"frequency_cm-1": 313, "symmetry": "A″ (∥ b)", "relative_intensity": 0, "raman_active": true, "kinetic_energy": "O 82%"}, {"frequency_cm-1": 318, "symmetry": "A′ (⊥ b)", "relative_intensity": 7, "raman_active": true, "kinetic_energy": "O 73%, V 25%"}, {"frequency_cm-1": 323, "symmetry": "A′ (⊥ b)", "relative_intensity": 13, "raman_active": true, "kinetic_energy": "O 81%"}, {"frequency_cm-1": 330, "symmetry": "A′ (⊥ b)", "relative_intensity": 6, "raman_active": true, "kinetic_energy": "O 69%, V 29%"}, {"frequency_cm-1": 337, "symmetry": "A″ (∥ b)", "relative_intensity": 3, "raman_active": true, "kinetic_energy": "O 51%, V 39%"}, {"frequency_cm-1": 348, "symmetry": "A″ (∥ b)", "relative_intensity": 0, "raman_active": true, "kinetic_energy": "O 67%, V 30%"}, {"frequency_cm-1": 353, "symmetry": "A′ (⊥ b)", "relative_intensity": 14, "raman_active": true, "kinetic_energy": "O 71%, V 18%"}, {"frequency_cm-1": 357, "symmetry": "A′ (⊥ b)", "relative_intensity": 0, "raman_active": true, "kinetic_energy": "O 55%, V 29%, Ti 16%"}, {"frequency_cm-1": 388, "symmetry": "A″ (∥ b)", "relative_intensity": 0, "raman_active": true, "kinetic_energy": "O 51%, V 42%"}, {"frequency_cm-1": 391, "symmetry": "A′ (⊥ b)", "relative_intensity": 22, "raman_active": true, "kinetic_energy": "O 54%, V 41%"}, {"frequency_cm-1": 400, "symmetry": "A″ (∥ b)", "relative_intensity": 3, "raman_active": true, "kinetic_energy": "O 63%, V 37%"}, {"frequency_cm-1": 411, "symmetry": "A′ (⊥ b)", "relative_intensity": 1, "raman_active": true, "kinetic_energy": "O 50%, V 35%, Ti 15%"}, {"frequency_cm-1": 418, "symmetry": "A″ (∥ b)", "relative_intensity": 0, "raman_active": true, "kinetic_energy": "O 80%"}, {"frequency_cm-1": 443, "symmetry": "A′ (⊥ b)", "relative_intensity": 19, "raman_active": true, "kinetic_energy": "O 55%, V 38%"}, {"frequency_cm-1": 443, "symmetry": "A″ (∥ b)", "relative_intensity": 0, "raman_active": true, "kinetic_energy": "O 56%, V 38%"}, {"frequency_cm-1": 447, "symmetry": "A′ (⊥ b)", "relative_intensity": 24, "raman_active": true, "kinetic_energy": "O 74%, V 22%"}, {"frequency_cm-1": 448, "symmetry": "A″ (∥ b)", "relative_intensity": 3, "raman_active": true, "kinetic_energy": "O 75%, V 22%"}, {"frequency_cm-1": 465, "symmetry": "A′ (⊥ b)", "relative_intensity": 22, "raman_active": true, "kinetic_energy": "O 89%"}, {"frequency_cm-1": 468, "symmetry": "A″ (∥ b)", "relative_intensity": 5, "raman_active": true, "kinetic_energy": "O 77%, V 23%"}, {"frequency_cm-1": 473, "symmetry": "A′ (⊥ b)", "relative_intensity": 19, "raman_active": true, "kinetic_energy": "O 78%, V 19%"}, {"frequency_cm-1": 474, "symmetry": "A″ (∥ b)", "relative_intensity": 29, "raman_active": true, "kinetic_energy": "O 69%, V 21%"}, {"frequency_cm-1": 499, "symmetry": "A′ (⊥ b)", "relative_intensity": 27, "raman_active": true, "kinetic_energy": "O 63%, V 24%", "motion": "stretches V–O"}, {"frequency_cm-1": 501, "symmetry": "A″ (∥ b)", "relative_intensity": 2, "raman_active": true, "kinetic_energy": "O 86%"}, {"frequency_cm-1": 514, "symmetry": "A′ (⊥ b)", "relative_intensity": 3, "raman_active": true, "kinetic_energy": "O 81%", "motion": "stretches V–O"}, {"frequency_cm-1": 520, "symmetry": "A″ (∥ b)", "relative_intensity": 100, "raman_active": true, "kinetic_energy": "O 80%, V 15%", "motion": "stretches V–O"}, {"frequency_cm-1": 525, "symmetry": "A′ (⊥ b)", "relative_intensity": 4, "raman_active": true, "kinetic_energy": "O 84%", "motion": "stretches V–O"}, {"frequency_cm-1": 573, "symmetry": "A″ (∥ b)", "relative_intensity": 5, "raman_active": true, "kinetic_energy": "O 82%", "motion": "stretches Ti–O and V–O"}, {"frequency_cm-1": 576, "symmetry": "A′ (⊥ b)", "relative_intensity": 2, "raman_active": true, "kinetic_energy": "O 83%", "motion": "stretches Ti–O and V–O"}, {"frequency_cm-1": 598, "symmetry": "A″ (∥ b)", "relative_intensity": 0, "raman_active": true, "kinetic_energy": "O 76%, V 21%", "motion": "stretches V–O"}, {"frequency_cm-1": 632, "symmetry": "A″ (∥ b)", "relative_intensity": 2, "raman_active": true, "kinetic_energy": "O 88%", "motion": "stretches V–O"}, {"frequency_cm-1": 641, "symmetry": "A′ (⊥ b)", "relative_intensity": 11, "raman_active": true, "kinetic_energy": "O 92%", "motion": "stretches V–O"}, {"frequency_cm-1": 660, "symmetry": "A′ (⊥ b)", "relative_intensity": 4, "raman_active": true, "kinetic_energy": "O 93%", "motion": "stretches V–O"}, {"frequency_cm-1": 660, "symmetry": "A″ (∥ b)", "relative_intensity": 22, "raman_active": true, "kinetic_energy": "O 93%", "motion": "stretches V–O"}, {"frequency_cm-1": 678, "symmetry": "A′ (⊥ b)", "relative_intensity": 8, "raman_active": true, "kinetic_energy": "O 94%", "motion": "stretches V–O"}, {"frequency_cm-1": 680, "symmetry": "A″ (∥ b)", "relative_intensity": 6, "raman_active": true, "kinetic_energy": "O 94%", "motion": "stretches V–O"}, {"frequency_cm-1": 720, "symmetry": "A′ (⊥ b)", "relative_intensity": 12, "raman_active": true, "kinetic_energy": "O 91%", "motion": "stretches V–O and Ti–O"}, {"frequency_cm-1": 735, "symmetry": "A″ (∥ b)", "relative_intensity": 3, "raman_active": true, "kinetic_energy": "O 92%", "motion": "stretches V–O and Ti–O"}, {"frequency_cm-1": 850, "symmetry": "A′ (⊥ b)", "relative_intensity": 43, "raman_active": true, "kinetic_energy": "O 88%", "motion": "stretches Ti–O and V–O"}, {"frequency_cm-1": 859, "symmetry": "A″ (∥ b)", "relative_intensity": 0, "raman_active": true, "kinetic_energy": "O 83%", "motion": "stretches V–O and Ti–O"}, {"frequency_cm-1": 891, "symmetry": "A′ (⊥ b)", "relative_intensity": 19, "raman_active": true, "kinetic_energy": "O 79%, V 21%", "motion": "stretches V–O"}, {"frequency_cm-1": 951, "symmetry": "A″ (∥ b)", "relative_intensity": 0, "raman_active": true, "kinetic_energy": "O 80%", "motion": "stretches V–O"}]}, "ground_state": {"method": "r²SCAN+U", "program": "dft", "energy_above_hull_meV_per_atom": 23, "magnetic_order": "ferromagnetic"}, "notes_on_the_results": {"notes": ["The Born charges, as means over directions and each element's atoms, are 5.38 for Ti, 4.93 for V and −2.52 for O. A line's dipole needn't follow from the mean Born charges, since their principal values run from 3.58 to 7.13 for V and from −5.36 to −0.71 for O."]}, "run_times": {"this_property": ["r²SCAN+U finite-difference Γ-point phonons with their ground state (24 atoms, 108 k-points, spin-polarised): 74 min on 16 vCPUs (AMD EPYC).", "r²SCAN+U single point with Berry-phase polarisation, 73 runs (24 atoms, 10×10×10 k-mesh, spin-polarised): 9.6 to 30 min each on 32 vCPUs, summing to 23 h.", "HSE06 single point (24 atoms, 36 k-points, spin-polarised): 7.8 min on 16 vCPUs (AMD EPYC).", "HSE06 DFPT permittivity and Born charges with their ground state (24 atoms, 36 k-points, spin-polarised): 94 min on 32 vCPUs (AMD EPYC).", "Together these used 815 vCPU-hours."]}}